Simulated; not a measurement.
{"formula": "CaLaZn2Ga2", "space_group": "P-3m1", "property": "electric field gradients and quadrupole couplings", "method": {"name": "r²SCAN", "program": "dft", "known_error": "In our tests on 74 crystals, 83 quadrupole couplings of various elements lay typically 10% from the measured ones, and within 25% four times in five, though small ones can be far off."}, "notes": ["The gradients are for atoms at rest. Vzz is the tensor's principal value of largest size. A coupling is the size of eQVzz/h, for the isotope's tabulated quadrupole moment Q (Stone, IAEA, INDC(NDS)-0833, 2021)."], "caution": "Some of these results are doubtful; see the notes after them.", "values": {"sites": {"Ca": {"Vzz_1e21_V_per_m2": -0.2, "asymmetry": 0.0, "isotope": "43Ca", "quadrupole_coupling_size_MHz": 0.194, "highest_NQR_line_MHz": 0.041}, "La": {"Vzz_1e21_V_per_m2": 2.13, "asymmetry": 0.0, "isotope": "139La", "quadrupole_coupling_size_MHz": 10.6, "highest_NQR_line_MHz": 2.27}, "Zn": {"Vzz_1e21_V_per_m2": 8.1, "asymmetry": 0.0, "isotope": "67Zn", "quadrupole_coupling_size_MHz": 23.9, "highest_NQR_line_MHz": 7.16}, "Ga": {"Vzz_1e21_V_per_m2": 7.4, "asymmetry": 0.0, "Vzz_axis": "along c", "isotope": "69Ga", "quadrupole_coupling_size_MHz": 30.6, "highest_NQR_line_MHz": 15.3}}}, "structure": {"cell": {"a": 4.461, "c": 7.753}, "sites": [["Ca", "1a", 0, 0, 0], ["La", "1b", 0, 0, 0.5], ["Zn", "2d", "1/3", "2/3", 0.2372], ["Ga", "2d", "1/3", "2/3", 0.7534]], "relaxed_in": "r²SCAN", "starting_structure": "a calculated one from the Alexandria database"}, "ground_state": {"method": "r²SCAN", "program": "dft", "energy_above_hull_meV_per_atom": 9, "magnetic_order": "none"}, "notes_on_the_results": {"notes": ["By Löwdin's projections, Ga's p orbital along the axis of Vzz holds 0.91 electrons, and the two across it 1.05 each on average. These counts move charge from anions to cations, so they compare only between sites with like neighbours, and to about 0.03 electron. In our tests an imbalance of under 0.2 electron followed the gradient poorly.", "At Ca, La and Zn, a coarser mesh of k-points may change the gradient by up to a quarter, or by 0.04 × 10²¹ V/m² where it is small."]}, "run_times": {"this_property": ["r²SCAN single point with electric field gradients (6 atoms, 3,564 k-points): 14 s on 16 vCPUs (AMD EPYC).", "r²SCAN single point with electric field gradients (6 atoms, 1,568 k-points): 24 s on 4 vCPUs (AMD EPYC).", "r²SCAN single point (6 atoms, 847 k-points): 15 s on 4 vCPUs (AMD EPYC).", "Together these used 6.3 vCPU-minutes."]}}